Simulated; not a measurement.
{"formula": "Ca12Al14O33", "space_group": "I-4", "property": "the optical frequencies, with the atoms that move in each", "method": {"name": "lattice dynamics at Γ, starting from the crystal as relaxed in r²SCAN0", "program": "our DFT code", "run_in": "r²SCAN0", "as_run": ["Our DFT code calculated the vibrations at Γ by perturbation theory in r²SCAN0, for the relaxed crystal. The force constants come from a coarser k-mesh than usual, and are corrected by the change that r²SCAN shows between the two."], "in_general": "The harmonic frequencies at the zone centre of the primitive cell are calculated in the ground state's own method and magnetic order, for a metal or an insulator. They leave out the longitudinal shift, anharmonicity and the rest of the zone, so they can't show that a crystal is stable. Against 15 or more crystals' measurements, r²SCAN's and HSE06's highest frequency was typically 2 or 3% off, more if soft. Our DFT code gives the force constants, or VASP the forces on displaced atoms, from which our own scripts take them. The scripts impose the crystal's symmetry and the acoustic sum rule, and find the modes.", "caveats": ["The real crystal has an extra oxide ion in a sixth of its cages, at random. This is an ordered model of it."]}, "notes": ["Our DFT code calculated the vibrations at Γ by perturbation theory in r²SCAN0, for the relaxed crystal. The force constants come from a coarser k-mesh than usual, and are corrected by the change that r²SCAN shows between the two."], "structure": {"cell": {"a": 11.947, "c": 11.85}, "sites": [["Ca", "4e", 0, 0, 0.321], ["Ca", "4f", 0, 0.5, 0.5145], ["Ca", "8g", 0.1112, 0.2468, 0.1226], ["Ca", "8g", 0.1353, 0.7544, 0.6232], ["Al", "2a", 0, 0, 0], ["Al", "2c", 0, 0.5, 0.25], ["Al", "8g", 0.0164, 0.7691, 0.8566], ["Al", "8g", 0.0182, 0.7304, 0.3925], ["Al", "8g", 0.126, 0.2504, 0.6255], ["O", "2b", 0, 0, 0.5], ["O", "8g", 0.0355, 0.1925, 0.7233], ["O", "8g", 0.0374, 0.3077, 0.5247], ["O", "8g", 0.0577, 0.5973, 0.3409], ["O", "8g", 0.0587, 0.8932, 0.9205], ["O", "8g", 0.0675, 0.3178, 0.9363], ["O", "8g", 0.0688, 0.194, 0.3069], ["O", "8g", 0.1472, 0.7113, 0.8165], ["O", "8g", 0.1534, 0.7797, 0.4269]], "relaxed_in": "r²SCAN0", "starting_structure": "a calculated one from the Alexandria database"}, "values": {"lowest_optical_vibration_at_Γ_in_cm⁻¹": 33, "highest_vibration_at_Γ_without_the_longitudinal_shift_in_cm⁻¹": 956}, "notes_on_the_results": {"notes": ["Optical vibrations at Γ in cm⁻¹, each with the element that has the largest share of its kinetic energy: 33 (×2, 75% O), 71 (71% Ca), 77 (×2, 76% O), 105 (46% O), 127 (×2, 53% O), 140 (×2, 52% Ca), 141 (53% O), 146 (47% Ca), 150 (68% Ca), 158 (×2, 43% O), 160 (45% Ca), 160 (58% Ca), 164 (×2, 63% Ca), 165 (45% O), 167 (51% Ca), 174 (69% Ca), 176 (×2, 76% Ca), 182 (44% O), 183 (×2, 46% Ca), 186 (54% Ca), 187 (49% Ca), 190 (59% Ca), 191 (×2, 47% Ca), 192 (76% Ca), 197 (47% Ca), 200 (×2, 57% Ca), 213 (×2, 69% Ca), 217 (53% O), 217 (55% O), 222 (×2, 47% O), 226 (49% Ca), 233 (×2, 51% O), 242 (47% O), 245 (×2, 47% O), 246 (49% O), 248 (69% O), 253 (65% Ca), 257 (69% O), 259 (49% O), 261 (×2, 53% Ca), 270 (65% Ca), 271 (×2, 55% O), 271 (48% Ca), 275 (×2, 58% Ca), 278 (55% O), 280 (63% O), 282 (×2, 58% O), 282 (62% O), 288 (64% O), 291 (×2, 57% O), 293 (43% Ca), 302 (×2, 58% O), 304 (60% O), 309 (69% O), 315 (73% O), 319 (×2, 63% O), 322 (76% O), 325 (80% O), 330 (×2, 69% O), 336 (81% O), 348 (86% O), 349 (×2, 54% O), 356 (70% O), 357 (49% O), 359 (×2, 48% O), 363 (49% O), 370 (×2, 55% O), 375 (69% O), 392 (68% O), 397 (×2, 74% O), 403 (77% O), 404 (82% O), 414 (×2, 63% O), 418 (81% O), 424 (63% O), 424 (76% O), 425 (×2, 77% O), 431 (76% O), 433 (×2, 76% O), 436 (77% O), 447 (76% O), 455 (74% O), 455 (×2, 78% O), 455 (79% O), 464 (63% O), 472 (×2, 61% O), 523 (×2, 57% O), 530 (63% O), 535 (68% O), 535 (64% O), 559 (62% O), 577 (69% O), 591 (×2, 60% O), 592 (62% O), 596 (55% Al), 605 (×2, 52% Al), 613 (62% O), 624 (×2, 64% Al), 626 (56% Al), 637 (56% Al), 638 (×2, 68% Al), 648 (68% Al), 653 (71% Al), 663 (56% Al), 671 (×2, 62% Al), 793 (71% O), 802 (×2, 58% O), 803 (59% O), 837 (×2, 67% O), 837 (61% O), 840 (75% O), 845 (×2, 70% O), 845 (74% O), 857 (×2, 74% O), 865 (74% O), 873 (72% O), 875 (70% O), 876 (×2, 73% O), 878 (57% O), 902 (79% O), 911 (83% O), 911 (×2, 77% O), 912 (86% O), 917 (85% O), 923 (×2, 82% O), 942 (81% O), 944 (76% O), 953 (×2, 75% O), 956 (74% O). In a polar crystal these are the transverse frequencies.", "Each element's frequency in cm⁻¹, if one of its atoms moved in every primitive cell, all in step, with the other atoms held, as a root mean square over sites and directions: Ca 241, Al 563 and O 539. The root mean square of all the frequencies at Γ, with the three acoustic ones as zero, is 499 cm⁻¹."]}, "run_times": {"this_calculation": ["Our DFT code, r²SCAN0 DFPT Γ-point phonons with their ground state (59 atoms, 4 k-points): 1.9 h on 32 vCPUs (AMD EPYC).", "Our DFT code, r²SCAN DFPT Γ-point phonons with their ground state, 2 runs (59 atoms): 93 s (4 k-points) and 5.3 min (3×3×3 k-mesh) on 16 vCPUs (AMD EPYC).", "Together these used 62 vCPU-hours."]}}